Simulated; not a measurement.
{"material": "an amorphous solid of 34.0% Si, 66.0% Te by atoms", "nominal_atomic_percent": {"Si": 34.0, "Te": 66.0}, "how_its_cells_were_made": "A learned potential (a NEP) cooled 6 melts of about 100 atoms (starting temperature 1200 K) at 0.7 K/ps, under 0.3 GPa, and another, PET-MAD, annealed them. VASP, in r²SCAN+rVV10 without spin, then relaxed each glass's atoms and volume at 0 K. The melts were cooled under a load, which was chosen to bring six trial glasses near their measured densities. So fast a quench leaves more disorder than a real glass has, and the composition may really crystallise or unmix.", "cell": "Number 2 of 6. One cell's values scatter about the glass's.", "atoms_in_the_cell": {"Si": 34, "Te": 66}, "structure": {"method": "A learned potential's quench, last relaxed in r²SCAN+rVV10 by our DFT code.", "cubic_cell_side_angstrom": 15.209, "positions_angstrom": {"Si": [[5.41, 11.68, 6.11], [3.23, 6.53, 3.85], [0.73, 3.68, 10.13], [11.89, 9.13, 7.07], [2.08, 6.37, 0.37], [3.52, 13.84, 13.58], [1.21, 1.14, 12.75], [9.56, 13.76, 12.92], [11.17, 5.43, 13.07], [11.12, 3.83, 4.42], [7.54, 12.73, 5.92], [10.1, 6.11, 7.16], [4.81, 2.77, 3.72], [3.43, 7.17, 7.01], [10.53, 2.71, 2.38], [8.13, 4.09, 11.6], [4.82, 8.01, 13.78], [0.95, 0.45, 10.54], [6.67, 11.42, 13.92], [9.55, 9.55, 6.71], [13.83, 1.93, 3.37], [12.74, 10.47, 8.8], [12.41, 11.1, 12.58], [4.27, 4.8, 2.65], [13.58, 7.22, 0.04], [9.59, 2.23, 12.16], [13.29, 0.24, 4.89], [6.26, 6.37, 14.67], [10.06, 5.86, 15.12], [8.22, 1.56, 5.11], [1.83, 0.57, 4.68], [10.18, 2.41, 6.04], [2.72, 13.61, 4.68], [14.02, 11.9, 5.35]], "Te": [[8.85, 12.28, 3.83], [7.33, 10.39, 11.72], [1.91, 13.41, 0.26], [11.49, 0.41, 6.72], [1.13, 13.2, 10.17], [5.13, 10.02, 0.09], [3.54, 12.54, 11.42], [6.95, 15.13, 6.5], [12.57, 1.91, 1.19], [2.55, 8.2, 2.07], [0.49, 3.56, 12.67], [15.06, 14.76, 14.19], [9.88, 6.0, 4.67], [14.8, 9.36, 9.72], [2.39, 7.49, 13.34], [1.48, 6.3, 5.67], [6.29, 6.21, 2.0], [4.83, 1.14, 1.9], [3.38, 2.25, 5.73], [5.22, 7.3, 5.24], [8.26, 7.66, 7.86], [8.62, 9.59, 4.36], [11.64, 6.82, 1.6], [10.99, 10.22, 10.64], [4.63, 13.3, 3.04], [9.88, 3.75, 8.28], [2.94, 9.49, 7.89], [13.05, 7.07, 12.76], [3.71, 13.32, 7.01], [5.39, 8.46, 11.37], [8.41, 7.72, 14.66], [3.98, 5.64, 8.97], [12.36, 6.82, 8.0], [2.43, 2.04, 9.26], [8.97, 11.75, 7.84], [13.25, 9.5, 4.98], [13.45, 12.68, 7.75], [8.11, 13.81, 10.84], [9.55, 6.13, 11.25], [11.93, 3.09, 12.57], [14.81, 10.28, 12.36], [15.05, 5.38, 0.84], [9.83, 0.65, 10.15], [12.86, 13.35, 3.61], [11.88, 10.43, 15.0], [1.33, 6.08, 9.64], [12.07, 13.63, 12.5], [6.86, 3.63, 4.99], [6.12, 4.24, 13.19], [13.6, 4.12, 4.62], [14.43, 9.55, 0.55], [0.06, 0.35, 6.45], [7.18, 3.77, 9.21], [0.91, 1.39, 2.5], [1.19, 11.52, 4.55], [9.05, 12.0, 14.73], [5.6, 10.2, 8.15], [8.87, 3.82, 0.85], [13.84, 3.19, 8.84], [9.06, 0.73, 14.12], [5.89, 13.75, 14.4], [9.13, 0.65, 2.95], [3.64, 1.12, 13.27], [3.3, 4.16, 0.43], [4.71, 10.58, 3.99], [13.66, 0.73, 10.11]]}}, "density": {"method": "The volume that VASP's r²SCAN+rVV10 gave after the learned potential's quench.", "known_error": "It was about 4% under the measured density in 32 chalcogenide glasses and films.", "g_per_cm3": 4.43}, "thermal_conductivity": {"method": "Calculated by the harmonic theory of Allen and Feldman, in r²SCAN+rVV10 without spin, by our plane-wave PAW DFT code. That relaxed the cell's atoms again at its volume, to 0.003 eV/Å, and found its force constants by perturbation theory, at 300 eV and Γ. They were interpolated to 4×4×4 wavevectors. The long-ranged forces of the Born charges are left out in this cell, where the filled and empty levels at that k-point, which may be a defect's, lie within 0.5 eV, and the levels there are smeared by 0.05 eV. A mode's diffusivity sums its couplings to the others by the heat flux, and we gave that sum's delta function a Gaussian's standard deviation of 0.34 meV, which is four spacings of the lower half of the modes. The modes have Bose–Einstein statistics, and the structure is frozen at every temperature. Anharmonicity, the long free paths of sound waves, any electrons' heat and a film's interfaces are left out.", "known_error": "It usually reads low, and it failed its check on changes. For about 35 chalcogenide glasses and films at room temperature, it gave a median of about 0.75 of the measured value, and 0.6 to 1.15 for eight in ten. Most bulk selenides read about 0.7, as did Ge₂Sb₂Te₅, the best-measured film, while one laboratory's films and two Te-rich glasses mostly read high. It followed the changes among bulk Ge–Ga–Se glasses, but among like tellurides it did worse than assuming none. Other temperatures are unchecked, and many such glasses soften or crystallise below 600 K.", "at_300_k_w_per_m_k": 0.121, "along_x_y_and_z_at_300_k_w_per_m_k": [0.136, 0.138, 0.0888], "by_temperature_w_per_m_k": {"100 K": 0.107, "150 K": 0.114, "200 K": 0.118, "250 K": 0.12, "300 K": 0.121, "400 K": 0.122, "500 K": 0.123, "600 K": 0.123}}, "run_times": ["r²SCAN+rVV10 relaxation, perturbation theory and Allen–Feldman sums in our DFT code (100 atoms): 2,382 s on 16 vCPUs (AMD EPYC)."]}